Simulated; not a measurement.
{"material": "amorphous Al₃O₃N", "defect": "P in place of Al", "method": "These results are calculated by density functional theory, in the hybrid HSE06 unless a key names another functional. The film is modelled by 6 periodic cells, with no surface, which were chosen from 12 for a low energy and a wide gap. First the learned potential PET-MAD-S 1.6 quenched them from the melt at about 60 K/ps, with springs to keep hot anions from pairing. r²SCAN then aged each by keeping whichever of over 100 local disturbances lowered it, and r²SCAN+rVV10 relaxed it to zero stress. Plain r²SCAN then relaxed its atoms once more. Each site is a random Al atom of a cell. The film only relaxes about the defect, and isn't melted or annealed with it, so an impurity that was there during growth may be bonded otherwise. Our plane-wave PAW DFT code relaxed each charge at fixed volume and spin, first in r²SCAN (500 eV) from distorted starts and from the neighbouring charges' structures, and then in HSE06 (450 eV) from the best of those, at the k-point (¼, ¼, ¼), with Γ too for the band edges. Spin–orbit coupling and zero-point motion are left out. Charged cells have Kumagai and Oba's correction, and vertical levels that of Gake et al., both in our own code, with the film's dielectric constants from perturbation theory in r²SCAN, at Γ in one to three of its cells.", "known_error": "In our tests, mostly on vacancies, H and main-group guests in oxides and nitrides, a site's thermodynamic level in HSE06 moved by 0.05 eV in VASP at the same structures (root mean square), by 0.2 in a cell four times as large, and by 0.2 with 60% more starts, which moved a mean of six sites by 0.1. Most hardly moved, and a few by 1 eV or more. Those starts moved HSE06's vertical levels by 0.4 eV, and formation energies in both HSE06 and r²SCAN by 0.2, apart from two sites in Si₃N₄. Where we compared them, HSE06's gaps of such cells lay from about 1.5 eV under measured ones (SiO₂ and AlN) to about 1 over (Nb₂O₅), so whether a level near an edge is in a real film's gap isn't settled.", "check_against_measurements": "We found no measured level of an identified defect in an amorphous nitride. In HSE06, eleven vertical levels in amorphous oxides were 0.9 eV from measured absorption, photoemission and detrapping energies (root mean square), which misses our bar of 0.6, though an absorption also has the attraction that these leave out. The error in a change was 1.2 eV, against 2.1 for predicting none. HSE06's thermodynamic levels in two silicate glasses failed against redox potentials in melts: under 80% of pairs were in order, and changes were worse than predicting none. A melt compensates each charge and these cells don't, and the errors follow the defect's charge, by about 1 eV for each unit.", "definitions": "A level is the Fermi level at which two relaxed charges are equal in energy, whatever barrier lies between them. A vertical level keeps the atoms of its first charge, and has no attraction between electron and hole. Each method's edges are its own highest filled and lowest empty levels of the same cell with nothing added. They can be tail states, and they and the film's own traps can lie on the miscoordinated atoms that a fast quench leaves. U is the level at which a charge gains an electron less that at which it loses one. It is given only at sites where every carrier is on or beside the defect, and the spin on the P changes in both steps with no bond between anions made or broken, so its mean needn't be the difference of the mean levels. A carrier counts as spread if under about half of it lies in a sphere of 15 atoms' volume. So small a cell can't hold a shallow, hydrogen-like state. A state with no unpaired electron is spin-restricted. Each method has its own state of each charge, which is the lowest that it found, except that one with a spread carrier has to be 0.7 eV lower to count, and one with a carrier trapped elsewhere 0.5 eV. Charges that weren't tried can be lower, as the film itself can trap further carriers. A bond is any contact within 0.45 Å of the covalent radii's sum that no third atom bridges at over 80°. Formation energies have the Fermi level at the method's own valence edge, and exchange atoms with black P and fcc Al. They leave out what the glass itself gained, where undoing the defect shows a gain. If the P held all the change, its formal valence would be the charge plus 3. An atom's spin or share is that in its Voronoi cell.", "charges_tried": ["+2", "+1", "0", "−1"], "site": "6 of 6", "place_angstrom": [5.34, 1.67, 9.8], "bonds_of_the_Al_that_was_there_in_r2scan": "O at 1.78, O at 1.81, O at 1.87, O at 1.91, O at 2.06 Å", "the_host_cells_atoms_by_number_of_bonds_in_r2scan": {"Al": {"4": 30, "5": 16, "6": 2}, "N": {"3": 3, "4": 13}, "O": {"3": 41, "4": 7}}, "structure_before_relaxing_made_from_the_r2scan_host": {"lattice_angstrom": [[10.571, -0.073, -0.04], [-0.075, 10.86, 0.079], [-0.041, 0.079, 10.579]], "positions_angstrom": {"Al1": [8.94, 5.71, 9.36], "Al2": [2.01, 1.91, 4.9], "Al3": [0.2, 10.23, 4.51], "Al4": [6.07, 4.54, 8.64], "Al5": [-0.13, 4.74, 6.77], "Al6": [8.74, 5.24, 4.25], "Al7": [7.99, 3.13, 10.71], "Al8": [10.03, 6.71, 1.65], "Al9": [9.63, 2.26, 4.95], "Al10": [1.57, 8.31, 3.0], "Al11": [0.08, 1.65, 10.36], "Al12": [0.91, 4.6, 4.06], "Al13": [5.03, 9.9, 1.09], "Al14": [8.02, 10.0, 6.24], "Al15": [2.28, 0.01, 1.42], "Al16": [7.71, 8.81, 0.85], "Al17": [6.19, 1.69, 6.81], "Al18": [2.73, 2.69, -0.15], "Al19": [0.58, 1.85, 7.75], "Al20": [6.01, 4.5, 5.49], "Al21": [3.66, 4.23, 3.68], "Al22": [4.29, 7.11, 2.81], "Al23": [0.39, 4.37, 10.06], "Al24": [3.97, 7.96, 8.19], "Al25": [6.89, 2.9, 3.47], "Al26": [0.96, 7.15, 8.51], "Al27": [0.68, 9.63, 7.32], "Al28": [5.46, 6.88, 0.22], "Al29": [6.91, 6.31, 2.73], "Al30": [8.07, 0.53, 8.9], "Al31": [3.58, 2.64, 7.57], "Al32": [5.37, 4.1, 1.15], "Al33": [3.34, 5.34, 9.46], "Al34": [7.77, 6.62, 6.83], "Al35": [6.03, 8.68, 5.1], "Al36": [4.52, 1.37, 3.05], "Al37": [3.59, 10.78, 6.03], "Al38": [0.26, 7.02, 5.55], "Al39": [7.05, 8.45, 8.53], "Al40": [7.52, 11.0, 3.33], "Al41": [3.05, -0.09, 9.0], "Al42": [10.13, 9.89, 1.95], "Al43": [3.09, 5.43, 6.42], "Al44": [9.74, 9.33, 10.04], "Al45": [2.92, 8.38, 5.62], "Al46": [2.58, 8.2, 10.83], "Al47": [1.9, 5.64, 1.59], "N48": [0.14, 8.69, 8.81], "N49": [0.01, 5.43, 8.49], "N50": [9.47, 8.42, 1.13], "N51": [4.31, 8.11, 1.16], "N52": [7.45, 0.49, 7.2], "N53": [2.71, 7.12, 9.28], "N54": [7.9, 9.62, 9.66], "N55": [7.01, 4.77, 4.01], "N56": [1.32, 5.42, 5.65], "N57": [7.09, 8.33, 6.63], "N58": [5.13, 5.26, 10.09], "N59": [9.25, 6.0, 5.9], "N60": [1.43, 7.4, 1.42], "N61": [3.48, 4.44, 7.88], "N62": [2.2, 4.49, 0.18], "N63": [1.21, 10.09, 2.79], "O64": [1.08, 2.79, 9.23], "O65": [9.74, 1.16, 8.77], "O66": [9.87, 5.59, 0.27], "O67": [1.92, 9.99, 5.71], "O68": [6.73, 9.95, 1.81], "O69": [4.72, 3.17, 2.85], "O70": [8.3, 1.82, 3.95], "O71": [3.13, 5.62, 2.83], "O72": [9.85, 9.91, 6.1], "O73": [6.52, 5.28, 7.01], "O74": [3.47, 1.07, 4.45], "O75": [7.2, 1.65, 10.07], "O76": [4.47, 1.2, 6.82], "O77": [6.24, 2.77, 5.45], "O78": [7.74, 4.36, 9.42], "O79": [10.08, 2.88, 6.63], "O80": [7.02, 7.21, 0.99], "O81": [1.45, 0.26, 8.03], "O82": [3.75, 7.12, 6.61], "O83": [4.87, 10.8, 10.08], "O84": [4.46, 9.4, 5.41], "O85": [5.84, 7.48, 3.78], "O86": [4.27, 4.78, 5.21], "O87": [4.53, 2.68, 0.38], "O88": [7.04, 3.47, 1.54], "O89": [7.08, 10.03, 4.72], "O90": [3.51, 9.62, 7.82], "O91": [3.01, 7.87, 3.92], "O92": [5.48, 7.89, 9.13], "O93": [0.49, 5.39, 2.6], "O94": [2.13, 3.34, 3.87], "O95": [10.22, -0.06, 0.38], "O96": [9.8, 2.95, 0.26], "O97": [0.29, 8.17, 4.24], "O98": [2.08, 2.31, 6.61], "O99": [2.36, 9.97, 10.57], "O100": [8.01, 6.91, 8.58], "O101": [8.71, 6.39, 2.9], "O102": [9.22, 10.39, 3.33], "O103": [3.4, 1.7, 9.1], "O104": [0.41, 1.23, 4.7], "O105": [5.68, 2.77, 8.27], "O106": [5.38, 5.71, 2.01], "O107": [9.87, 3.87, 4.27], "O108": [1.27, 7.86, 6.74], "O109": [6.21, 1.24, 3.05], "O110": [3.98, 0.13, 1.93], "O111": [1.74, 1.57, 0.8], "P112": [5.34, 1.67, 9.8]}}, "gap_in_hse06_ev": 3.96, "gap_in_r2scan_ev": 3.12, "levels": [{"charges": "+2/+1", "above_valence_edge_in_hse06_ev": 2.35, "below_conduction_edge_in_hse06_ev": 1.62, "above_valence_edge_in_r2scan_ev": 1.52}, {"charges": "+1/0", "above_valence_edge_in_hse06_ev": 1.27, "below_conduction_edge_in_hse06_ev": 2.69, "above_valence_edge_in_r2scan_ev": 0.72}, {"charges": "0/−1", "above_valence_edge_in_hse06_ev": 2.83, "below_conduction_edge_in_hse06_ev": 1.13, "above_valence_edge_in_r2scan_ev": 2.09}, {"charges": "+2/0", "above_valence_edge_in_hse06_ev": 1.81, "below_conduction_edge_in_hse06_ev": 2.16, "above_valence_edge_in_r2scan_ev": 1.12}], "vertical_levels": [{"from_charge": "+1", "to_charge": "+2", "above_valence_edge_in_hse06_ev": -0.93, "below_conduction_edge_in_hse06_ev": 4.89, "notes_on_hse06": ["Here it lies within the valence band."]}, {"from_charge": "+1", "to_charge": "0", "above_valence_edge_in_hse06_ev": 3.12, "below_conduction_edge_in_hse06_ev": 0.85}, {"from_charge": "0", "to_charge": "+1", "above_valence_edge_in_hse06_ev": -0.28, "below_conduction_edge_in_hse06_ev": 4.25, "notes_on_hse06": ["Here it lies within the valence band."]}, {"from_charge": "−1", "to_charge": "0", "above_valence_edge_in_hse06_ev": 1.02, "below_conduction_edge_in_hse06_ev": 2.94}], "u_by_charge_in_hse06_ev": {"+1": -1.07, "0": 1.56}, "states_in_hse06": [{"charge": "+2", "unpaired_electrons": 0, "lowest_of_the_charges_tried_at_fermi_levels": "below 1.81 eV", "formation_energy_in_r2scan_ev": 2.86, "correction_included_in_hse06_ev": 0.86, "bonds_of_the_added_P": "O at 1.51, O at 1.52, O at 1.58, O at 1.60 Å", "unpaired_electrons_tried_in_either_method": [0], "starts": {"HSE06": 1, "r²SCAN": 12}, "largest_force_ev_per_angstrom": 0.031, "relaxed_positions_of_atoms_that_moved_over_0.15_angstrom": {"Al4": [5.91, 4.55, 8.64], "Al7": [8.07, 3.3, 10.79], "Al17": [6.17, 1.52, 6.84], "Al18": [2.48, 2.66, -0.29], "Al41": [2.72, -0.07, 8.88], "N52": [7.42, 0.35, 7.25], "N61": [3.75, 4.37, 7.91], "O69": [4.57, 3.18, 2.64], "O75": [7.32, 1.67, 10.21], "O77": [6.27, 2.73, 5.63], "O81": [1.28, 0.28, 7.91], "O83": [5.25, 11.09, 10.12], "O87": [5.03, 2.51, 0.29], "O103": [3.24, 1.65, 9.13], "O105": [5.77, 2.45, 8.54], "P112": [5.76, 1.68, 9.94]}}, {"charge": "+1", "unpaired_electrons": 1, "carriers": "on or beside the defect", "formation_energy_in_r2scan_ev": 4.38, "correction_included_in_hse06_ev": 0.24, "bonds_of_the_added_P": "O at 1.53, O at 1.55, O at 1.63 Å", "atoms_with_most_spin": [{"atom": "P112", "spin": 0.53}, {"atom": "O105", "spin": 0.13, "from_the_added_atom_angstrom": 2.4, "bonds": "Al at 1.78, Al at 1.83, Al at 2.05 Å"}], "unpaired_electrons_tried_in_either_method": [1], "starts": {"HSE06": 1, "r²SCAN": 17}, "largest_force_ev_per_angstrom": 0.007, "relaxed_positions_of_atoms_that_moved_over_0.15_angstrom": {"Al13": [5.07, 9.83, 1.33], "Al18": [2.55, 2.67, -0.31], "Al41": [2.74, -0.08, 8.89], "O69": [4.57, 3.16, 2.64], "O81": [1.28, 0.26, 7.95], "O83": [5.23, 10.88, 10.4], "O87": [4.97, 2.45, 0.25], "O105": [5.67, 2.96, 8.0], "P112": [5.61, 1.47, 9.93]}}, {"charge": "0", "unpaired_electrons": 0, "carriers": "on or beside the defect", "lowest_of_the_charges_tried_at_fermi_levels": "above 1.81 eV and below 2.83 eV", "formation_energy_in_r2scan_ev": 5.1, "bonds_of_the_added_P": "O at 1.56, O at 1.64, O at 1.75 Å", "unpaired_electrons_tried_in_either_method": [0, 2], "starts": {"HSE06": 1, "r²SCAN": 19}, "largest_force_ev_per_angstrom": 0.03, "relaxed_positions_of_atoms_that_moved_over_0.15_angstrom": {"Al13": [5.08, 9.85, 1.32], "Al18": [2.62, 2.67, -0.31], "Al20": [5.99, 4.34, 5.65], "Al41": [2.75, -0.08, 8.87], "N61": [3.23, 4.42, 7.95], "O68": [6.79, 9.85, 1.94], "O69": [4.56, 3.16, 2.65], "O73": [6.54, 5.44, 6.98], "O75": [7.29, 1.64, 10.2], "O77": [6.23, 2.62, 5.25], "O81": [1.27, 0.25, 7.94], "O83": [5.2, 10.89, 10.42], "O86": [4.24, 4.65, 5.27], "O87": [4.92, 2.45, 0.21], "O103": [3.25, 1.63, 9.06], "O105": [5.6, 3.24, 7.59], "P112": [5.6, 1.45, 9.79]}}, {"charge": "−1", "unpaired_electrons": 1, "carriers": "on or beside the defect", "lowest_of_the_charges_tried_at_fermi_levels": "above 2.83 eV", "formation_energy_in_r2scan_ev": 7.19, "correction_included_in_hse06_ev": 0.17, "bonds_of_the_added_P": "O at 1.57, O at 1.73 Å", "atoms_with_most_spin": [{"atom": "P112", "spin": 0.62}, {"atom": "O83", "spin": 0.11, "from_the_added_atom_angstrom": 1.6, "bonds": "P at 1.57, Al at 1.77 Å"}], "unpaired_electrons_tried_in_either_method": [1], "starts": {"HSE06": 1, "r²SCAN": 24}, "largest_force_ev_per_angstrom": 0.03, "relaxed_positions_of_atoms_that_moved_over_0.15_angstrom": {"Al13": [5.08, 9.78, 1.34], "Al30": [8.18, 0.44, 8.82], "Al36": [4.48, 1.6, 2.66], "Al37": [3.65, 10.92, 5.69], "Al41": [2.83, -0.06, 8.88], "N61": [3.28, 4.44, 7.93], "O68": [6.79, 9.81, 1.94], "O69": [4.98, 3.32, 3.15], "O74": [3.47, 1.2, 4.24], "O75": [7.49, 1.49, 10.16], "O83": [5.33, 10.67, 10.37], "O87": [4.04, 2.68, 1.12], "O90": [3.47, 9.56, 7.97], "O105": [5.57, 3.05, 7.86], "O111": [1.61, 1.5, 0.8], "P112": [5.79, 1.29, 9.92]}}]}